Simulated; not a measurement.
{"formula": "Li4PdGeO6", "space_group": "C2", "property": "effective masses", "method": {"name": "r²SCAN without spin–orbit coupling or phonons, as the bare bands' conductivity masses, averaged over each edge's carriers at 300 K", "program": "The DFT code and BoltzTraP2 26.3.1"}, "notes": ["A carrier's mass is the harmonic mean over directions.", "The distance to the next band is the least at one k-point, among the states within 0.1 eV of the edge.", "Coordinates of k are in the reciprocal axes of the conventional cell.", "The remaining notes are on the crystal's structure and ground state.", "In our tests on compounds of Rh, Ir, Pd, Pt or Au with oxygen or a halogen, the gap in r²SCAN was typically 30 to 50% narrower than HSE06's, which may itself be too wide."], "caution": "Some of these results are doubtful; see the notes after them.", "values": {"electron_mass_mₑ": 3.8, "electron_masses_by_direction_mₑ": {"at 8° from [101]": 2.2, "along b": 4.5, "at 9° from [10−1]": 7.8}, "electron_density_of_states_mass_mₑ": 6.1, "effective_density_of_conduction_states_at_300_K_per_cm3": 3.8e+20, "conduction_bottom_at": "zone-boundary point k = (0, 1, 0.5)", "distance_to_the_next_conduction_band_eV": 0.16, "hole_mass_mₑ": 4.0, "hole_masses_by_direction_mₑ": {"at 11° from [101]": 2.9, "along b": 3.4, "at 11° from [10−1]": 9.8}, "hole_density_of_states_mass_mₑ": 4.8, "effective_density_of_valence_states_at_300_K_per_cm3": 2.6e+20, "valence_top_at": "zone-boundary point k = (0, 1, 0)", "distance_to_the_next_valence_band_eV": 0.17}, "structure": {"cell": {"a": 5.036, "b": 8.715, "c": 5.054, "beta": 109.6}, "sites": [["Li", "2a", 0, 0, 0], ["Li", "2a", 0, 0.3241, 0], ["Li", "2a", 0, 0.6672, 0], ["Li", "2b", 0, 0.1629, 0.5], ["Pd", "2b", 0, 0.8299, 0.5], ["Ge", "2b", 0, 0.4961, 0.5], ["O", "4c", 0.2224, 0.6557, 0.7299], ["O", "4c", 0.2359, 0.4896, 0.2746], ["O", "4c", 0.243, 0.3438, 0.7281]], "relaxed_in": "r²SCAN", "starting_structure": "a calculated one from the Open Quantum Materials Database"}, "ground_state": {"method": "r²SCAN", "program": "dft", "energy_above_hull_meV_per_atom": 0, "magnetic_order": "none"}, "notes_on_the_results": {"on_the_method": {"known_error": "We have no test on bands as narrow as its electrons' and holes', whose masses depend strongly on the functional, and whose real carriers often hop as small polarons."}}, "run_times": {"this_property": ["r²SCAN single point with band energies (12 atoms, 100 k-points, bands at 150 k-points): 13 s on 4 vCPUs (AMD EPYC).", "r²SCAN single point with band energies, 3 runs (12 atoms, 100 k-points): from 9 s (bands at 307 k-points) to 18 s (bands at 320 k-points) on 16 vCPUs (AMD EPYC), summing to 36 s.", "BoltzTraP2, band interpolation and Boltzmann transport (12 atoms, 4 bands, 417 irreducible k-points): 7 s on 4 vCPUs (Intel Xeon).", "Together these used 11 vCPU-minutes."]}}